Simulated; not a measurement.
{"formula": "CuTa2O6", "space_group": "Pmmm", "property": "magnetic ground state among collinear orders", "method": {"name": "r²SCAN+U (U = 3 eV on Cu)", "program": "dft", "known_error": "It can choose the wrong order, or give one to a crystal that really has none, and on three antiferromagnets of divalent Cu in our tests, r²SCAN with a U made the strongest coupling 1.3 to 1.9 times the measured one. Its competing phases and elements may have used any of our builds. Put on one zero, their energies agreed within 0.13 meV per atom in nine of ten, but about one magnetic run in fifty ended in another state."}, "notes": ["The moments are spins alone, and a site's is that within a sphere whose radius is about 0.4 of its atom's shortest bond.", "A label such as Cu1 counts that element's sites, in the structure's order.", "The values with spin–orbit coupling rest on a further run, with no atom moved and the spins started along c. All the others leave it out.", "In our tests on ten oxides and oxychlorides of divalent Cu, the gap in r²SCAN with a U missed measured ones by 0.4 eV on average, and was from 1.0 too narrow to 0.4 too wide."], "caution": "Some of these results are doubtful; see the notes after them.", "structure": {"cell": {"a": 7.505, "b": 7.536, "c": 15.048}, "sites": [["Cu", "1a", 0, 0, 0], ["Cu", "1b", 0.5, 0, 0], ["Cu", "1c", 0, 0, 0.5], ["Cu", "1g", 0, 0.5, 0.5], ["Cu", "2r", 0, 0.5, 0.2516], ["Cu", "2s", 0.5, 0, 0.2475], ["Ta", "8A", 0.2507, 0.2559, 0.1255], ["Ta", "8A", 0.2556, 0.2489, 0.3761], ["O", "4u", 0, 0.179, 0.4039], ["O", "4u", 0, 0.1816, 0.0944], ["O", "4v", 0.5, 0.296, 0.1483], ["O", "4v", 0.5, 0.3067, 0.3522], ["O", "4w", 0.3057, 0, 0.1606], ["O", "4w", 0.3093, 0, 0.3398], ["O", "4x", 0.1844, 0.5, 0.4065], ["O", "4x", 0.2049, 0.5, 0.0969], ["O", "4y", 0.313, 0.1844, 0], ["O", "4z", 0.2989, 0.2038, 0.5], ["O", "8A", 0.1804, 0.3103, 0.2506]], "relaxed_in": "r²SCAN+U (U = 3 eV on Cu)", "starting_structure": "a calculated one from the Materials Project"}, "values": {"magnetic_order": "ferrimagnetic", "kind_of_order_is_decided_in_this_method": true, "net_moment_μB_per_formula_unit": 0.5, "magnetisation_T": 0.055, "site_moments_μB": {"Cu1": 0.71, "Cu2": -0.71, "Cu3": 0.7, "Cu4": -0.71, "Cu5": 0.7, "Cu6": 0.7, "O1": 0.06, "O2": 0.06, "O5": 0.07, "O6": 0.05, "O7": -0.05, "O9": -0.05, "O11": 0.06}, "with_spin_orbit": {"sizes_of_spin_moments_μB": {"Cu": 0.7}, "net_spin_moment_μB_per_formula_unit": 0.5}, "without_it_on_the_same_k_points": {"sizes_of_spin_moments_μB": {"Cu": 0.7}, "net_spin_moment_μB_per_formula_unit": 0.5}, "list_of_orders": [{"order": "the ground state's order (spins opposed in all of the Cu2–Cu6 pairs at 3.72 Å, all of the Cu4–Cu5 pairs at 3.74 Å, all of the Cu1–Cu2 pairs at 3.75 Å, all of the Cu3–Cu4 pairs at 3.77 Å and none of the Cu5–Cu6 pairs at 5.32 Å)", "energy_meV_per_magnetic_atom": -2.4}, {"order": "spins opposed in all of the Cu2–Cu6 pairs at 3.72 Å, all of the Cu4–Cu5 pairs at 3.74 Å, none of the Cu1–Cu2 pairs at 3.75 Å, all of the Cu3–Cu4 pairs at 3.77 Å and none of the Cu5–Cu6 pairs at 5.32 Å", "energy_meV_per_magnetic_atom": -2.2}, {"order": "spins opposed in all of the Cu2–Cu6 pairs at 3.72 Å, all of the Cu4–Cu5 pairs at 3.74 Å, all of the Cu1–Cu2 pairs at 3.75 Å, none of the Cu3–Cu4 pairs at 3.77 Å and none of the Cu5–Cu6 pairs at 5.32 Å", "energy_meV_per_magnetic_atom": -2.1}, {"order": "parallel spins", "energy_meV_per_magnetic_atom": 0}]}, "ground_state": {"method": "r²SCAN+U", "program": "dft", "energy_above_hull_meV_per_atom": 0}, "notes_on_the_results": {"notes": ["By their coarse meshes of k-points, the list's energies can be several meV off.", "Spins are opposed in all of the Cu2–Cu6 pairs at 3.72 Å and in all of the Cu4–Cu5 pairs at 3.74 Å.", "This is the lowest state found from 56 collinear starts. The list's distances and energies, per Cu, are from rougher runs with fewer k-points, on the structure relaxed from parallel spins. With the full k-points, and relaxed only where that promised a gain, this state lies 2.4 meV per Cu below parallel spins. Relaxing this order promised next to no gain, so its structure is the one to which the parallel start relaxed. The list leaves out further states, from −1.9 up.", "The electrons with a U may settle in several states, and this is the lowest that a search found in this cell."]}}